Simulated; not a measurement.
{"formula": "Ni2Cu3", "space_group": "R-3m", "property": "magnetic ground state among collinear orders", "method": {"name": "r²SCAN", "program": "dft", "known_error": "On metals of V to Ni other than oxides and halides in our tests, it told rightly whether a magnet has a net moment or is an antiferromagnet in 82 of 96, made strong magnets' net moments 14% too large on average, and gave moments to 13 of 22 that have no magnetic order. Its competing phases and elements may have used any of our builds. Put on one zero, their energies agreed within 0.13 meV per atom in nine of ten, but about one magnetic run in fifty ended in another state."}, "notes": ["The moments are spins alone, and a site's is that within a sphere whose radius is about 0.4 of its atom's shortest bond.", "Plain r²SCAN's moments in the antiferromagnetic metals that we tested were about right where the measured ones are large, but 1 to 2 μB too high where those are about 2 μB or less. Plain r²SCAN also gives moments, small or large, to many metals that have no magnetic order."], "caution": "Some of these results are doubtful; see the notes after them.", "values": {"magnetic_order": "antiferromagnetic", "kind_of_order_is_decided_in_this_method": false, "net_moment_μB_per_formula_unit": 0.0, "site_moments_μB": {"Ni": [0.71, -0.71]}, "list_of_orders": [{"order": "the ground state's order (spins opposed in none of the Ni–Ni pairs at 2.43 Å and all at 8.40 Å)", "energy_meV_per_magnetic_atom": -0.6}, {"order": "parallel spins", "energy_meV_per_magnetic_atom": 0}, {"order": "spins opposed in all of the Ni–Ni pairs at 2.43 Å and all at 8.40 Å (0.5 μB on Ni)", "energy_meV_per_magnetic_atom": 29}, {"order": "spins opposed in all of the Ni–Ni pairs at 2.43 Å and none at 8.40 Å (0.5 μB on Ni)", "energy_meV_per_magnetic_atom": 30}]}, "structure": {"cell": {"a": 2.495, "c": 30.722}, "sites": [["Ni", "6c", 0, 0, 0.1986], ["Cu", "3a", 0, 0, 0], ["Cu", "6c", 0, 0, 0.4012]], "relaxed_in": "r²SCAN", "starting_structure": "a calculated one from the Alexandria database"}, "ground_state": {"method": "r²SCAN", "program": "dft", "energy_above_hull_meV_per_atom": 25}, "notes_on_the_results": {"notes": ["By their coarse meshes of k-points, the list's energies can be several meV off.", "The magnetic order is undecided, since the lowest states are too close to rank with confidence. One of them has a net moment of 1.3 μB per formula unit, and the values are for another. Spins are parallel out to 8.26 Å, and opposed in all of the Ni–Ni pairs at 8.40 Å and in none at 8.64 Å. The spins form (001) layers 2.0 to 8.3 Å apart, two up and two down.", "This is the lowest state found from 12 collinear starts. The list's distances and energies, per Ni, are from rougher runs with fewer k-points, on the structure relaxed from parallel spins. With the full k-points, and relaxed only where that promised a gain, this state lies 1.5 meV per Ni below parallel spins. Relaxing this order promised next to no gain, so its structure is the one to which the parallel start relaxed. The list leaves out further states, from +35 up."]}}